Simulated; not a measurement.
{"step": "MoF6* + H* → MoF5* + HF*", "face": "Mo(110)", "about": "Part of a network of reactions for the thermal atomic layer deposition of Mo on itself. The slab was cut from the crystal at rev-vdW-DF2's lattice (a = 3.149 Å), and is 6.7 Å thick, with its lowest 50% of atoms held. In rev-vdW-DF2's tests of this slab with Cl, CO and an adatom, a finer k-mesh than the energies' moved an energy of adsorption by up to 0.03 eV (1.5%), a wider cell (where the site was the same) by 0.02 eV (0.8%), and more held layers by 0.02 eV (0.9%), where the percentages are of those energies' mean size. ", "method": "Plane-wave PAW DFT in our DFT code. rev-vdW-DF2 made the structures and vibrations, from starts that learned potentials proposed, and r²SCAN+rVV10, optB88-vdW and RPBE are single points on those structures. optB88-vdW is close kin to rev-vdW-DF2, so their agreement shows little, and RPBE has no dispersion, so it binds large fragments too weakly. A star marks what is adsorbed. Each fragment is alone in its cell on a clean face, where a film that grows is crowded and rough. Energies are electronic, with no zero-point energy unless they say so. The slab is Mo64, with its lowest 32 atoms held, in a cell of 1.12 nm² by 25 Å, with a dipole correction. Its k-mesh is 2×2 shifted for structures and 3×3 for energies, which are extrapolated from a Gaussian smearing of 0.2 eV. Each energy had a search for lower electronic states. rev-vdW-DF2's also tested for a magnet, and the other methods have spin only where it found one. Reactants and products are each at their lowest found, and apart, from runs that aren't among those timed here. For a metal complex that any cycle doses, a whole silane, H2, O2, O3 and N2O, that is only among the forms in which it lands from the gas.", "search": "The learned potential PET-MAD began 36 scans and 80 guesses with the bonds half made, and refined the lowest.", "known_errors": ["Against 9 binding energies of H, O and small molecules on Ru, Rh and Ir, derived from measurements, the mean absolute error was 0.33 eV (29% of the mean size) in rev-vdW-DF2, 0.49 (43%) in r²SCAN+rVV10, 0.33 (29%) in optB88-vdW and 0.29 (25%) in RPBE. In rev-vdW-DF2, all of them were too strong. RPBE's error is mostly that of NH₃ and two alkanes, which it binds too weakly or not at all. In rev-vdW-DF2, 7 differences between them of over 0.2 eV (0.61 on average) were 25% off, and 100% had the right sign. So rev-vdW-DF2 missed our pass mark (0.2 eV and 25%, with differences under 50% off and 85% right in sign). Trends between faces are barely tested. No measured case had a halogen, a precursor or a large ligand, or was on Mo or a compound.", "In all 26 whole reactions that were checked against tabulated enthalpies (of metal halides, carbonyls and RuO₄), all four methods put the way from the gaseous precursor to the film too far uphill, by a mean 1.6 to 1.9 eV a molecule (47% to 57% of the mean size). Their spread doesn't show this error, and how it's shared among the steps is unknown.", "A random 162 steps were searched again on PET-MAD alone, about three times as hard and from another seed. In rev-vdW-DF2 its top was over 0.1 eV lower (about 14% of a typical barrier) in 24, and that much higher in 11. Only 10 of the lower ones were converged saddles that lead to the products, and those were at most 0.5 eV lower.", "As a test of the program alone, VASP made r²SCAN+rVV10 single points on the same structures for 1099 steps of smaller fragments without spin. Its barriers differed from our DFT code's by a mean 0.004 eV (0.6% of their mean size), and by at most 0.03."], "outcome": "Its barrier is unknown, which doesn't show that the step is slow. The search with the potential found no path from these reactants to these products.", "reaction_energy_eV": {"rev-vdW-DF2": -0.2, "r²SCAN+rVV10": -0.05, "optB88-vdW": -0.08, "RPBE": -0.16, "range": "0.15 eV, 122% of their mean size (0.15 eV without RPBE)", "signs": "agree"}, "notes": ["MoF6* is taken as it lands from the gas, with no full bond from its Mo to the slab. A form with one may be much lower, and may be the one in which it lands on another face."], "run_times": ["a search for a fragment's poses with the learned potential PET-MAD (71 atoms): 204 s on 16 vCPUs (AMD EPYC).", "a search for a step's saddles with the learned potential PET-MAD (72 atoms): 1,881 s on 16 vCPUs (AMD EPYC)."]}